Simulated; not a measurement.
{"case": "H as an interstitial at the interface of WSi₂(110) on Si(111)", "method": "The results below are calculated by density functional theory, and not measured. Each follows the name of its functional. The learned potential PET-MAD relaxed 276 starting structures. From its lowest, the roomiest holes and displacements of the best, r²SCAN in our DFT code (PAW, 500 eV, Gaussian smearing of 0.1 eV) relaxed 33 to 0.02 eV/Å on a shifted 3×3 k-mesh, and gave the listed sites' values on 6×6. The slab has a dipole correction. Its two ends are held, at the distance that PET-MAD's relaxation or else the clean cell gave, unless r²SCAN's stress across it was over 0.3 GPa and so reset that. HSE06, also in our DFT code, ran on the whole cell at r²SCAN's structures. Its value is its difference from r²SCAN on 4×4, added to r²SCAN's. Taking that on 3×3 instead moves the energies and shifts that are given by up to 0.01 eV. For 1 of HSE06's sites our DFT code warned that a state with a gap or unpaired electrons might lie lower, which wasn't pursued. Band edges are the bulk crystal's in the same functional, placed in the cell by the potential at its atoms. For the lower density, only each region's lowest site, and any undistorted rival of a distorted one, were relaxed again by r²SCAN in a wider cell, with spin where they had it and values on 3×3. The meshes leave a change of under about 0.03 eV between the densities unresolved. A site has spin only where a moment is given. Nothing has spin–orbit coupling.", "check_against_measurements": "This method failed its check against measurements: r²SCAN missed 14 segregation and partition energies at silicides and germanides by 0.46 eV (root mean square), against 0.28 eV for guessing zero, though nearly all of those rest on one study each and about half weren't at equilibrium. Its shifts at the lowest site missed 22 measured changes in the effective barrier, mostly at unknown densities of dopant, by 0.26 eV, against 0.29 eV for guessing no change, and had the right sign for only 11 of the 15 that were 0.1 eV or more. No measurement tested the segregation energy from the semiconductor's interior, which site is lowest, the barriers themselves, or any value in HSE06 or at the lower density.", "numerical_checks": "In 24 cases at contacts, r²SCAN single points in VASP came within 0.08 eV of our DFT code's for one segregation energy each and any shift, and a finer k-mesh moved those by up to 0.04 eV. A longer search found no lower site for that energy but for a form of Se in Si that only a dense sheet can take. A slab thinner by a fifth moved four dopants' energies at one contact by up to 0.07 eV from the semiconductor's interior and 0.13 eV from the metal's.", "limits": "This is one ordered interface at 0 K, with one dopant atom in each cell. It has no steps, dislocations, vacancies, clusters or second phases, which can dominate a real sample, and nothing tests whether so much of the dopant would dissolve.", "interface": "Calculated figures here are r²SCAN's, unless another method is named. WSi₂ (C11b, space group I4/mmm, with a = 3.21 and c = 7.80 Å before straining) is laid with its (110) face on Si(111), and its [0 0 1] direction along the semiconductor's [1 −1 0]. The semiconductor has r²SCAN's own lattice, and the contact is strained to fit it, by −1.3% along that direction and −2.1% across it. That leaves it under a mean compression of 7.7 GPa, which a relaxed film lacks. That stress raises a dopant's energy inside the contact by about 0.24 eV for each 5 Å³ that it adds, and does the opposite for one that shrinks the crystal. This orientation was picked because it fits a small cell, and needn't be the one in which a real film grows. The Si ends in a plane of 4 Si, with 1 bond between those atoms. The next plane has 1 Si, and the one over it 6 Si and 3 W. At the interface, 1 Si lies off the contact's own sites, and is counted with it. The bonds from the semiconductor to the contact, up to 1.2 times the sum of the covalent radii, are 4 Si–W of 2.58 to 2.68 Å and 3 Si–Si of 2.31 to 2.55 Å. The slab has 29 Å of the semiconductor under 16 Å of the contact. The contact's far face is held on the strained crystal's sites, and is bare. Hydrogen closes every bond of the semiconductor's far face. The learned potential PET-MAD searched over where each crystal ends and how the two lie, with single atoms of W and Si added or removed, and r²SCAN relaxed 7 of its lowest structures. The lowest of those was taken. Short anneals with that potential then found no lower arrangement of the same atoms. The search may have missed a lower structure, and kept only abrupt ones, so any mixing or further reaction of the two crystals is left out. The structure wasn't compared with a measured one.", "definitions": "The segregation energy is that of the cell with H on the lowest site found at the interface, less that with it on the lowest found in one side's interior, both as an interstitial. It is negative where the dopant prefers the interface, which reaches from about 2.5 Å under the boundary to 3.3 Å over it. The boundary is the height at which Si, below, meets WSi₂. The energies in sites count from that lowest site at the interface. Every cell is neutral and has one dopant, so in an interior too the dopants form a sheet. Its carriers can pass to the other side, 1 to 2 nm away, so that reference isn't a bulk crystal's at a set Fermi level. The shift is the doped cell's barrier for electrons less the clean cell's, from the electrostatic potential at the deep atoms of each side, so that it includes any band bending in the first 1 to 2 nm. The barrier for holes changes by as much the other way. A barrier lies between the Fermi level and a band edge of bulk Si, and is negative where the Fermi level is in that band. H was also tried in place of Si or W, with DFT only where the potential put that near the lowest. Sites that replace different atoms are compared at the chemical potentials that the crystals Si and WSi₂ set.", "warnings": ["Some of these results are doubtful; see the notes after them."], "dopant_density_in_1e14_per_cm2": 1.95, "segregation_energy_eV": {"from the interior of Si": {"r2SCAN": -1.19, "HSE06": -1.29}, "from the interior of WSi₂": {"r2SCAN": -1.2, "HSE06": -1.19}}, "electron_barrier_shift_eV": {"r2SCAN": -0.17, "HSE06": -0.22}, "lowest_site_at_the_interface": {"relaxed_in": "r2SCAN", "place": "the interface", "sort": "as an interstitial", "height_over_the_boundary_A": 0.7, "neighbours": "1 W at 1.76 Å"}, "partition_energy_eV": {"inside WSi₂ less inside Si": {"r2SCAN": 0.01, "HSE06": -0.1}}, "barriers_eV": {"r2SCAN": {"clean": {"for electrons": 0.31, "for holes": 0.47}, "doped": {"for electrons": 0.14, "for holes": 0.64}}, "HSE06": {"clean": {"for electrons": 0.44, "for holes": 0.72}, "doped": {"for electrons": 0.22, "for holes": 0.94}}}, "at_a_lower_density_in_r2SCAN": {"dopant_density_in_1e14_per_cm2": 0.49, "segregation_energy_eV": {"from the interior of Si": -1.34, "from the interior of WSi₂": -1.22}, "electron_barrier_shift_eV": -0.07, "neighbours_at_the_interface": "1 W at 1.76 Å"}, "over_all_sorts_of_site_in_r2SCAN": {"lowest_sort": {"at the interface": "in place of Si", "inside Si": "as an interstitial", "inside WSi₂": "as an interstitial"}, "segregation_energy_eV": {"from the interior of Si": -2.1, "from the interior of WSi₂": -2.11}, "electron_barrier_shift_eV": 0.25}, "sites": [{"relaxed_in": "r2SCAN", "place": "the interior of Si", "sort": "as an interstitial", "height_over_the_boundary_A": -16.6, "neighbours": "2 Si at 1.59 Å", "counts_as_the_interface": false, "energy_eV": {"r2SCAN": 1.29}, "raises_the_upper_ends_levels_against_the_lowers_by_eV": {"r2SCAN": 0.38}}, {"relaxed_in": "r2SCAN", "place": "the interior of Si", "sort": "as an interstitial", "height_over_the_boundary_A": -15.0, "neighbours": "2 Si at 1.63 Å", "counts_as_the_interface": false, "energy_eV": {"r2SCAN": 1.19, "HSE06": 1.29}, "raises_the_upper_ends_levels_against_the_lowers_by_eV": {"r2SCAN": 0.28}}, {"relaxed_in": "r2SCAN", "place": "the second atomic layer of Si", "sort": "in place of Si", "height_over_the_boundary_A": -2.3, "neighbours": "1 Si at 1.49 Å", "replaces_atom": 83, "moved_off_that_site_A": 1.0, "largest_move_of_another_atom_A": 1.1, "counts_as_the_interface": true, "energy_eV": {"r2SCAN": -0.76}, "electron_barrier_shift_eV": {"r2SCAN": 0.28}}, {"relaxed_in": "r2SCAN", "place": "the second atomic layer of Si", "sort": "in place of Si", "height_over_the_boundary_A": -2.3, "neighbours": "1 Si at 1.49 Å", "replaces_atom": 79, "moved_off_that_site_A": 1.1, "largest_move_of_another_atom_A": 1.2, "counts_as_the_interface": true, "energy_eV": {"r2SCAN": -0.91, "HSE06": -0.9}, "electron_barrier_shift_eV": {"r2SCAN": 0.25, "HSE06": 0.36}}, {"relaxed_in": "r2SCAN", "place": "the interface", "sort": "as an interstitial", "height_over_the_boundary_A": -1.9, "neighbours": "1 Si at 1.50 Å", "largest_move_of_another_atom_A": 0.7, "counts_as_the_interface": true, "energy_eV": {"r2SCAN": 0.04, "HSE06": 0.02}, "electron_barrier_shift_eV": {"r2SCAN": 0.16, "HSE06": 0.18}}, {"relaxed_in": "r2SCAN", "place": "the interface", "sort": "as an interstitial", "height_over_the_boundary_A": -1.8, "neighbours": "1 Si at 1.51 Å", "counts_as_the_interface": true, "energy_eV": {"r2SCAN": 0.14}, "electron_barrier_shift_eV": {"r2SCAN": 0.15}}, {"relaxed_in": "r2SCAN", "place": "the interface", "sort": "as an interstitial", "height_over_the_boundary_A": -1.1, "neighbours": "1 Si at 1.52 Å", "largest_move_of_another_atom_A": 0.9, "counts_as_the_interface": true, "energy_eV": {"r2SCAN": 0.25}, "electron_barrier_shift_eV": {"r2SCAN": 0.11}}, {"relaxed_in": "r2SCAN", "place": "the interface", "sort": "as an interstitial", "height_over_the_boundary_A": 0.7, "neighbours": "1 W at 1.76 Å", "counts_as_the_interface": true, "energy_eV": {"r2SCAN": 0.0, "HSE06": 0.0}, "electron_barrier_shift_eV": {"r2SCAN": -0.17, "HSE06": -0.22}}, {"relaxed_in": "r2SCAN", "place": "the interior of WSi₂", "sort": "as an interstitial", "height_over_the_boundary_A": 7.8, "neighbours": "2 Si at 1.79 Å and 2 W at 1.84 Å", "counts_as_the_interface": false, "energy_eV": {"r2SCAN": 1.2, "HSE06": 1.19}}], "change_in_an_electrons_potential_energy": {"about": "In r²SCAN, with the dopant on that lowest site: the median over the other atoms in slices of 4 Å, against the deep atoms of Si.", "height_over_the_boundary_A": [-29, -26, -22, -17, -13, -10, -6, -2, 2, 6, 10, 15], "eV": [0.0, 0.0, 0.0, 0.0, 0.0, 0.0, -0.01, -0.02, -0.03, 0.04, 0.14, 0.2]}, "structures": {"about": "Cartesian positions in Å, both relaxed in r²SCAN. The doped one has the lowest site at the interface, and began from PET-MAD's relaxed structure. Atoms count from 1.", "cell": [[7.6993, 0.0, 0.0], [-3.8496, 6.6678, 0.0], [0.0, 0.0, 59.8041]], "boundary_z": 37.51, "held_atoms": [1, 2, 8, 9, 15, 16, 22, 23, 29, 30, 31, 32, 119, 120, 121, 122, 123, 124, 131, 132, 133, 134, 135, 136, 143, 144, 145, 146, 147, 148], "clean": ["Si -1.917 3.328 7.995", "Si 0.008 4.440 8.755", "Si 0.008 4.440 11.109", "Si 1.932 5.551 11.896", "Si 1.933 5.552 14.252", "Si -3.842 6.663 15.039", "Si -3.842 6.663 17.396", "Si -3.842 6.662 7.995", "Si 1.932 1.106 8.755", "Si 1.933 1.106 11.110", "Si 3.857 2.218 11.896", "Si 3.858 2.218 14.252", "Si -1.917 3.329 15.039", "Si -1.917 3.329 17.396", "Si 1.932 3.329 7.995", "Si 3.857 4.440 8.755", "Si 3.858 4.440 11.109", "Si -1.917 5.551 11.896", "Si -1.917 5.551 14.253", "Si 0.007 6.663 15.038", "Si 0.007 6.663 17.396", "Si 0.008 6.662 7.995", "Si 5.782 1.106 8.755", "Si 5.782 1.106 11.109", "Si 0.008 2.217 11.896", "Si 0.008 2.218 14.253", "Si 1.932 3.329 15.038", "Si 1.933 3.330 17.395", "H -1.917 3.329 6.500", "H -3.842 6.662 6.500", "H 1.932 3.328 6.500", "H 0.008 6.662 6.501", "Si 1.932 1.108 18.181", "Si 1.932 1.109 20.538", "Si 3.856 2.219 21.325", "Si 3.856 2.220 23.683", "Si -1.920 3.335 24.466", "Si -1.922 3.340 26.822", "Si 0.005 4.444 27.613", "Si 0.004 4.445 29.971", "Si 1.911 5.591 30.746", "Si 0.008 4.441 18.181", "Si 0.008 4.441 20.538", "Si 1.933 5.551 21.326", "Si 1.934 5.550 23.684", "Si -3.841 6.664 24.466", "Si -3.839 6.664 26.823", "Si 1.939 1.096 27.619", "Si 1.947 1.082 29.980", "Si 3.867 2.220 30.745", "Si 5.781 1.107 18.183", "Si 5.781 1.106 20.540", "Si 0.006 2.219 21.325", "Si 0.005 2.219 23.682", "Si 1.929 3.327 24.472", "Si 1.927 3.322 26.831", "Si 3.845 4.443 27.612", "Si 3.831 4.445 29.969", "Si -1.938 5.519 30.772", "Si 3.857 4.441 18.181", "Si 3.858 4.441 20.538", "Si -1.917 5.554 21.322", "Si -1.915 5.556 23.678", "Si 0.010 6.665 24.467", "Si 0.015 6.665 26.824", "Si 5.789 1.119 27.599", "Si 5.799 1.132 29.952", "Si 0.038 2.221 30.750", "Si 1.887 5.627 33.102", "Si 3.840 6.669 33.913", "Si 0.003 0.014 36.265", "Si 1.736 1.448 37.127", "Si 3.879 2.216 33.101", "Si -1.852 3.227 33.946", "Si 5.869 3.005 36.316", "Si -1.022 5.406 37.786", "Si -1.982 5.466 33.137", "Si -0.116 6.657 33.881", "Si 3.622 0.244 36.222", "Si 5.636 0.777 37.225", "Si 0.079 2.212 33.105", "Si 1.988 3.411 33.840", "Si 2.189 3.600 36.156", "Si 4.218 4.480 37.154", "W 4.984 4.603 39.635", "Si 6.257 2.342 39.584", "Si 7.537 0.152 39.631", "W -0.789 5.693 41.884", "Si 0.506 3.461 41.922", "Si 1.779 1.257 41.906", "W 4.990 0.140 44.168", "Si 2.429 4.581 44.174", "Si 3.705 2.371 44.167", "W 4.986 0.156 39.662", "Si 2.445 4.592 39.517", "Si 3.716 2.389 39.593", "W 6.929 1.263 41.903", "Si 4.345 5.689 41.867", "Si 5.622 3.474 41.872", "W 1.144 2.364 44.180", "Si 2.430 0.133 44.178", "Si -0.146 4.594 44.178", "W 1.142 2.345 39.577", "Si 2.429 0.196 39.635", "Si -0.050 4.551 39.697", "W 3.051 3.469 41.887", "Si 4.354 1.252 41.869", "Si 1.788 5.704 41.866", "W 4.992 4.586 44.171", "Si 6.277 2.358 44.178", "Si 7.554 0.147 44.171", "Si 0.308 3.476 37.419", "W 6.917 1.253 46.458", "Si 4.354 5.692 46.459", "Si 5.630 3.482 46.459", "W 1.144 2.364 48.740", "Si 2.431 0.135 48.746", "Si -0.143 4.594 48.747", "W 3.069 3.476 51.020", "Si 4.356 1.247 51.020", "Si 1.782 5.705 51.020", "W 4.994 4.587 53.304", "Si 6.281 2.358 53.304", "Si 7.556 0.148 53.304", "W 3.068 3.476 46.458", "Si 4.355 1.247 46.457", "Si 1.781 5.705 46.459", "W 4.994 4.587 48.739", "Si 6.280 2.358 48.745", "Si 7.556 0.148 48.746", "W -0.780 5.698 51.020", "Si 0.507 3.469 51.020", "Si 1.782 1.260 51.020", "W 4.994 0.142 53.304", "Si 2.431 4.580 53.304", "Si 3.707 2.371 53.304", "W -0.782 5.699 46.459", "Si 0.505 3.470 46.463", "Si 1.782 1.258 46.463", "W 4.994 0.142 48.739", "Si 2.431 4.580 48.745", "Si 3.706 2.371 48.745", "W 6.919 1.253 51.020", "Si 4.356 5.692 51.020", "Si 5.632 3.482 51.020", "W 1.144 2.364 53.304", "Si 2.431 0.135 53.304", "Si -0.143 4.593 53.304"], "doped": ["Si -1.917 3.328 7.965", "Si 0.008 4.440 8.725", "Si 0.007 4.443 11.080", "Si 1.931 5.555 11.866", "Si 1.930 5.557 14.223", "Si -3.845 6.669 15.009", "Si -3.846 6.671 17.366", "Si -3.842 6.662 7.965", "Si 1.932 1.106 8.725", "Si 1.931 1.109 11.080", "Si 3.856 2.221 11.866", "Si 3.855 2.223 14.223", "Si -1.920 3.335 15.009", "Si -1.921 3.337 17.366", "Si 1.932 3.329 7.965", "Si 3.857 4.440 8.725", "Si 3.856 4.443 11.079", "Si -1.919 5.554 11.866", "Si -1.920 5.557 14.223", "Si 0.005 6.669 15.009", "Si 0.003 6.671 17.366", "Si 0.008 6.662 7.965", "Si 5.782 1.106 8.725", "Si 5.781 1.109 11.079", "Si 0.006 2.221 11.866", "Si 0.005 2.223 14.223", "Si 1.930 3.335 15.008", "Si 1.929 3.338 17.365", "H -1.917 3.329 6.470", "H -3.842 6.662 6.470", "H 1.932 3.328 6.470", "H 0.008 6.662 6.470", "Si 1.928 1.116 18.151", "Si 1.926 1.119 20.508", "Si 3.851 2.230 21.296", "Si 3.849 2.232 23.654", "Si -1.927 3.348 24.437", "Si -1.930 3.355 26.793", "Si -0.004 4.459 27.586", "Si -0.007 4.461 29.945", "Si 1.904 5.605 30.719", "Si 0.004 4.449 18.151", "Si 0.003 4.451 20.509", "Si 1.927 5.562 21.297", "Si 1.927 5.563 23.655", "Si -3.848 6.678 24.437", "Si -3.848 6.680 26.793", "Si 1.929 1.113 27.589", "Si 1.935 1.102 29.949", "Si 3.857 2.238 30.716", "Si 5.777 1.115 18.153", "Si 5.776 1.117 20.510", "Si 0.000 2.230 21.295", "Si -0.002 2.232 23.652", "Si 1.922 3.340 24.442", "Si 1.917 3.338 26.801", "Si 3.837 4.458 27.580", "Si 3.821 4.462 29.936", "Si -1.951 5.539 30.738", "Si 3.853 4.449 18.152", "Si 3.852 4.451 20.509", "Si -1.922 5.565 21.293", "Si -1.922 5.569 23.649", "Si 0.003 6.677 24.439", "Si 0.006 6.680 26.796", "Si 5.780 1.134 27.572", "Si 5.788 1.148 29.925", "Si 0.026 2.237 30.725", "Si 1.881 5.643 33.076", "Si 3.829 6.690 33.897", "Si -0.033 0.036 36.256", "Si 1.723 1.432 37.116", "Si 3.869 2.239 33.073", "Si -1.863 3.263 33.906", "Si 5.848 3.076 36.277", "Si -1.107 5.358 37.728", "Si -1.992 5.499 33.100", "Si -0.120 6.679 33.843", "Si 3.575 0.221 36.178", "Si 5.579 0.855 37.144", "Si 0.067 2.231 33.081", "Si 1.976 3.428 33.816", "Si 2.167 3.574 36.137", "Si 4.168 4.501 37.153", "W 4.972 4.590 39.633", "Si 6.274 2.331 39.592", "Si 7.574 0.161 39.649", "W -0.776 5.705 41.863", "Si 0.510 3.462 41.921", "Si 1.783 1.252 41.896", "W 4.996 0.140 44.160", "Si 2.433 4.580 44.178", "Si 3.709 2.371 44.176", "W 5.029 0.123 39.593", "Si 2.451 4.557 39.569", "Si 3.723 2.379 39.591", "W 6.924 1.257 41.885", "Si 4.354 5.686 41.874", "Si 5.629 3.474 41.874", "W 1.145 2.363 44.168", "Si 2.433 0.133 44.181", "Si -0.141 4.596 44.178", "W 1.153 2.360 39.574", "Si 2.447 0.192 39.573", "Si -0.104 4.542 39.690", "W 3.060 3.460 41.878", "Si 4.351 1.256 41.907", "Si 1.795 5.703 41.868", "W 4.999 4.587 44.161", "Si 6.281 2.359 44.185", "Si 7.560 0.147 44.174", "Si 0.294 3.472 37.410", "W 6.920 1.252 46.454", "Si 4.358 5.691 46.461", "Si 5.633 3.482 46.462", "W 1.145 2.364 48.736", "Si 2.433 0.134 48.748", "Si -0.142 4.594 48.749", "W 3.069 3.476 51.021", "Si 4.356 1.247 51.021", "Si 1.782 5.705 51.021", "W 4.994 4.587 53.304", "Si 6.281 2.358 53.304", "Si 7.556 0.148 53.304", "W 3.071 3.475 46.453", "Si 4.358 1.246 46.461", "Si 1.785 5.704 46.464", "W 4.995 4.587 48.736", "Si 6.282 2.357 48.747", "Si 7.557 0.149 48.748", "W -0.780 5.698 51.021", "Si 0.507 3.469 51.021", "Si 1.782 1.260 51.021", "W 4.994 0.142 53.304", "Si 2.431 4.580 53.304", "Si 3.707 2.371 53.304", "W -0.778 5.698 46.454", "Si 0.508 3.469 46.464", "Si 1.784 1.259 46.465", "W 4.995 0.141 48.736", "Si 2.433 4.579 48.747", "Si 3.708 2.372 48.748", "W 6.919 1.253 51.021", "Si 4.356 5.692 51.021", "Si 5.632 3.482 51.021", "W 1.144 2.364 53.304", "Si 2.431 0.135 53.304", "Si -0.143 4.593 53.304", "H 5.546 -0.845 38.221"]}, "notes_on_the_results": {"warnings": ["At the interface r²SCAN puts H 0.91 eV lower in place of Si, so the main values aren't those of its lowest site.", "In r²SCAN a site at the interface is only 0.04 eV over the interface's lowest and gives a shift of +0.16 eV, so the shift hangs on which is taken.", "In r²SCAN the fit leaves WSi₂ under a mean pressure of 7.7 GPa, which can move a misfitting dopant's energy there by tenths of an eV from a relaxed film's.", "In r²SCAN the segregation energy from Si changes by −0.15 eV at the lower density, so the main value isn't a lone dopant's."]}, "run_times": ["r²SCAN relaxation in our DFT code, 41 runs (148 to 149 atoms): 171 to 823 s each on 16 vCPUs (AMD EPYC, Intel Xeon).", "search of the dopant's sites with the learned potential PET-MAD (148 atoms): 732 s on 16 vCPUs (AMD EPYC).", "r²SCAN single point in our DFT code, 25 runs (2 to 149 atoms): 3 to 510 s each on 16 vCPUs (AMD EPYC).", "HSE06 single point in our DFT code, 12 runs (148 to 149 atoms): 147 to 371 s each on 32 vCPUs (AMD EPYC).", "HSE06 single point in our DFT code (2 atoms): 7 s on 16 vCPUs (AMD EPYC).", "r²SCAN relaxation in our DFT code, 4 runs (592 to 593 atoms): 909 to 1,907 s each on 60 vCPUs (AMD EPYC, Intel Xeon).", "r²SCAN single point in our DFT code, 4 runs (592 to 593 atoms): 526 to 1,099 s each on 60 vCPUs (Intel Xeon).", "r²SCAN band edges of a bulk crystal in our DFT code, 2 runs (2 atoms): 5 s each on 16 vCPUs (AMD EPYC).", "HSE06 band edges of a bulk crystal in our DFT code (2 atoms): 7 s on 16 vCPUs (AMD EPYC)."]}